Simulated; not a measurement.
{"formula": "BaSn3S4", "space_group": "Pm", "property": "relaxed structure and formation energy", "method": {"name": "r²SCAN+rVV10", "program": "dft", "known_error": "On compounds with a large volume per atom in our tests, it missed measured formation enthalpies by 0.06 eV per atom and volumes by 1.7% on average. Its competing phases and elements may have used any of our builds. Put on one zero, their energies agreed within 0.13 meV per atom in nine of ten, but about one magnetic run in fifty ended in another state."}, "notes": ["The values with spin–orbit coupling rest on a further run, with no atom moved. All the others leave it out.", "The hull is built from a list of measured and predicted phases of these elements, in the same method. Most of those were relaxed by a learned potential and then loosely by DFT, which in a few left the potential's cell as it was.", "A label such as Sn1 counts that element's sites, in the structure's order.", "The formation energy is relative to bcc Ba, grey Sn and orthorhombic S₈.", "Our list of phases has no other structure of this formula, so none was compared.", "The relaxed crystal is itself among the listed phases, one from the Materials Project."], "caution": "Some of these results are doubtful; see the notes after them.", "structure": {"cell": {"a": 4.485, "b": 4.088, "c": 11.506, "beta": 91.36}, "sites": [["Ba", "1a", 0, 0, 0], ["Sn", "1a", 0.2114, 0, 0.5109], ["Sn", "1b", 0.5421, 0.5, 0.7192], ["Sn", "1b", 0.7378, 0.5, 0.2432], ["S", "1a", 0.3734, 0, 0.2508], ["S", "1a", 0.92, 0, 0.7242], ["S", "1b", 0.4952, 0.5, 0.9392], ["S", "1b", 0.8496, 0.5, 0.4585]], "relaxed_in": "r²SCAN+rVV10", "before_relaxation": {"source": "a calculated one from the Materials Project", "space_group": "Pm", "cell": {"a": 4.449, "b": 4.205, "c": 11.746, "beta": 90.5}, "sites": [["Ba", "1a", 0, 0, 0], ["Sn", "1a", 0.2686, 0, 0.5068], ["Sn", "1b", 0.548, 0.5, 0.7327], ["Sn", "1b", 0.7853, 0.5, 0.254], ["S", "1a", 0.4092, 0, 0.2616], ["S", "1a", 0.9362, 0, 0.7304], ["S", "1b", 0.4969, 0.5, 0.9507], ["S", "1b", 0.9006, 0.5, 0.465]]}}, "values": {"formation_energy_eV_per_atom": -0.991, "energy_above_hull_meV_per_atom": 43, "cohesive_energy_eV_per_atom": 4.11, "band_gap_eV": 1.01, "gap_is_direct": false, "least_direct_gap_eV": 1.02, "density_g_per_cm3": 4.89, "volume_Å3_per_atom": 26.37, "magnetic_order": "none", "formation_energy_with_spin_orbit_eV_per_atom": -0.984, "band_gap_with_spin_orbit_eV": 0.95, "least_direct_gap_with_spin_orbit_eV": 0.97, "dimensions_of_bonding": 3, "is_polar": true, "nearest_neighbours_Å": {"Sn–S": 2.52, "Ba–S": 3.11}, "neighbours": {"Ba": "6 S at 3.11 to 3.30 Å [1 more S at 4.08 Å]", "Sn1": "4 S (2 at 2.67, 1 at 2.81 and 1 at 3.10 Å) and 2 Sn at 3.46 Å [SnS₄, all to one side, with angles of 85, 86, 100 and 166°; 2 more S at 3.58 Å]", "Sn2": "6 S (3 at 2.55 to 2.66 and 3 at 3.33 to 3.46 Å) and 2 Sn at 3.46 Å", "Sn3": "3 S (1 at 2.52 and 2 at 2.62 Å) [SnS₃ trigonal pyramid]", "S1": "3 Sn (2 at 2.62 and 1 at 3.10 Å, the nearest two 103° apart) and 1 Ba at 3.30 Å", "S2": "3 Sn (2 at 2.66 and 1 at 2.81 Å) and 1 Ba at 3.19 Å", "S3": "1 Sn at 2.55 Å and 4 Ba (2 at 3.11 and 2 at 3.12 Å)", "S4": "4 Sn (1 at 2.52, 2 at 2.67 and 1 at 3.33 Å)"}, "shortest_distances_of_other_pairs_Å": {"Ba–Sn": 3.68}, "lowest_mixture_of_other_formulas": [{"formula": "BaSn2S3", "space_group": "P2_1/m", "share_of_atoms": 0.75, "formation_energy_eV_per_atom": -1.204, "structure_is_from": "the Materials Project"}, {"formula": "SnS", "space_group": "Pnma", "share_of_atoms": 0.25, "formation_energy_eV_per_atom": -0.522, "structure_is_from": "the Materials Project"}], "energy_above_that_mixture_meV_per_atom": 43}, "notes_on_the_results": {"notes": ["DFT reaches this structure both by itself and after a learned potential has taken the relaxation's first steps. No distortion of lower symmetry was looked for, except any that an order of spins or orbitals brings, so the crystal may be unstable against one.", "Through its 6 S, Ba shares edges with 4 Ba and 4 Sn, and corners with 4 Ba (Ba–S–Ba 154°) and 4 Sn. Through its 4 S, Sn1 shares edges with 2 Sn, and corners with 2 Ba and 8 Sn (Sn–S–Sn 66 to 109°). Through its 6 S, Sn2 shares edges with 4 Ba and 6 Sn, and corners with 7 Sn (Sn–S–Sn 66 to 166°). Through its 3 S, Sn3 shares corners with 2 Ba and 7 Sn (Sn–S–Sn 101 to 144°).", "No moments survive from a start with parallel spins.", "The band gap is indirect, from the zone-boundary point k = (0.5, 0, 0) to a point near k = (0.47, 0, −0.26). At their nearest, the two edges' k-points lie 0.15 Å⁻¹ apart. The least direct gap lies at a point near k = (0.47, 0, −0.22). Here k is in the reciprocal axes of the conventional cell.", "At its size, the gap in r²SCAN+rVV10 is typically 20 to 40% too narrow, by our tests, and can be under half the real one."]}, "run_times": {"relaxation_and_ground_state": ["The learned potential PET-MAD, first guess at the structure, which DFT may not use (8 atoms): 13 s on 4 vCPUs (AMD EPYC).", "r²SCAN+rVV10 single point, 4 runs (8 atoms): from 5 s (32 k-points) to 16 s (50 k-points, spin-polarised) on 4 vCPUs, summing to 42 s.", "r²SCAN+rVV10 relaxation, 2 runs (8 atoms): 13 s (32 k-points, 9 steps) and 26 s (50 k-points, 7 steps) on 4 vCPUs.", "r²SCAN+rVV10 single point with band energies (8 atoms, 50 k-points, bands at 112 k-points): 12 s on 16 vCPUs (AMD EPYC).", "r²SCAN+rVV10 single point with band energies, 2 runs (8 atoms, 50 k-points): 8 s (bands at 22 k-points) and 14 s (bands at 43 k-points) on 4 vCPUs.", "r²SCAN+rVV10+SOC single point with band energies (8 atoms, 32 k-points, bands at 15 k-points): 19 s on 4 vCPUs (AMD EPYC 9R45).", "Together these used 12 vCPU-minutes."]}}